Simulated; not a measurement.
{"formula": "In4Sb3As", "space_group": "P-43m", "property": "surface energy and work function", "of": {"face": "(1 0 0)", "termination": "half a plane of Sb, with 2 In at 1.66 Å beneath it as cut"}, "method": {"name": "r²SCAN+rVV10 on a slab", "program": "dft", "known_error": "In our r²SCAN tests, work functions were 0.2 eV too low on average and up to 0.7 (37 faces of 16 crystals), and five elements' mean surface energies within 21% of measurement; compounds' are untested."}, "notes": ["The surface stress is rough: in our test on one face of a metal, it went from 0.8 to 1.9 N/m with the mesh and the thickness.", "The cut leaves half of one plane on each side, and a face that ends in a whole plane can have very different values.", "The cut breaks 9.7 In–Sb (2.81 Å) bonds per nm², for the two new faces together.", "The slab is bare and stoichiometric. A learned potential (PET-OMat) chose its cut and starting positions, from which r²SCAN+rVV10 relaxed it. A reconstruction may have been missed, and no other thickness was tried.", "The values leave out spin–orbit coupling."], "caution": "Some of these results are doubtful; see the notes after them.", "values": {"surface_energy_J_per_m2": 0.68, "work_function_eV": null, "tensile_surface_stress_averaged_over_directions_N_per_m": 0.9, "outer_atoms_move_out_from_slab_middle_A": {"Sb": 0.08}}, "structure": {"cell": {"a": 6.413}, "sites": [["In", "4e", 0.2413, 0.2413, 0.2413], ["Sb", "3c", 0, 0.5, 0.5], ["As", "1a", 0, 0, 0]], "relaxed_in": "r²SCAN+rVV10", "starting_structure": "an ordered model of a disordered alloy, made by putting other elements into a structure from the Materials Project or the Crystallography Open Database and relaxing it with the learned potential PET-OMat", "slab": {"atoms": 32, "thickness_A": 12.8, "surface_cell": {"a": 6.41, "b": 12.83, "gamma": 90.0}}}, "ground_state": {"method": "r²SCAN+rVV10", "program": "dft", "energy_above_hull_meV_per_atom": 15, "magnetic_order": "none"}, "notes_on_the_results": {"notes": ["The crystal has next to no gap, but the slab has one of 0.83 eV, and its Fermi level is taken at the middle of that. So its levels are unreliable, and aren't given as values.", "Relaxing forms new Sb–Sb bonds of 2.89 Å.", "It moves In atoms by up to 1.5 Å, so the values are of a face that has rearranged, and may no longer end as it was cut.", "Another cut of this face gives 0.73 J/m².", "The remaining notes are on the crystal's structure and ground state.", "The ground state's bands, in r²SCAN+rVV10, touch or overlap only slightly, and that functional can close a real gap."]}, "run_times": {"this_property": ["The learned potential PET-OMat, first guess at the structure, which DFT may not use (8 atoms): 11 s on 4 vCPUs (Intel Xeon).", "The learned potential PET-OMat, screening and relaxations of candidate slabs, 3 runs (at most 112 atoms): from 59 s (1 face) to 5.7 min (9 faces) on 16 vCPUs, summing to 8.0 min.", "r²SCAN+rVV10 relaxation in a fixed cell, 5 runs (cell with vacuum): from 33 s (24 atoms, 16 k-points, 6 steps) to 2.7 min (32 atoms, 18 k-points, 15 steps) on 16 vCPUs (AMD EPYC), summing to 9.2 min.", "r²SCAN+rVV10 single point, 7 runs: from 28 s (24 atoms, 36 k-points, cell with vacuum) to 2.5 min (48 atoms, 24 k-points, cell with vacuum) on 16 vCPUs (AMD EPYC), summing to 7.4 min.", "r²SCAN+rVV10 single point, 2 runs (8 atoms): 29 s (648 k-points) and 67 s (810 k-points) on 4 vCPUs (AMD EPYC).", "r²SCAN+rVV10 single point with band energies, 3 runs (bands at 14 k-points, cell with vacuum): from 65 s (24 atoms, 54 k-points) to 1.7 min (32 atoms, 45 k-points) on 16 vCPUs (AMD EPYC), summing to 4.5 min.", "Together these used 7.8 vCPU-hours.", "These runs were for 5 cuts of its faces together."]}}